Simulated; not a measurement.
{"formula": "SrLuCuTe3", "space_group": "Cmcm", "property": "refractive index and optical absorption", "method": {"name": "r²SCAN+rVV10 by independent particles, moved to HSE06's gap, without excitons, local fields, phonons or spin–orbit coupling", "program": "dft", "known_error": "In our tests on 54 crystals with direct gaps over 1.2 eV, it missed the refractive index measured below the gap by 3% on average, while Abbe numbers were about a quarter too high, and absorption near the edge was often only half the measured."}, "notes": ["If p, d or f levels of Te form a band edge, spin–orbit coupling mixes them, which can brighten a weak or forbidden transition, though not one that parity forbids, and can shrink the spread between polarisations.", "The onsets share the error of HSE06's gap. In our tests on 80 compounds of Cu or Ag, HSE06 missed the measured gap by 0.35 eV on average, and was usually too narrow.", "Coordinates of k are in the reciprocal axes of the conventional cell.", "The remaining notes are on the crystal's structure and ground state.", "r²SCAN+rVV10 puts Cu's and Ag's filled d levels too high, so such a compound's gap is typically 0.6 to 1.1 eV too narrow, and can close.", "With spin–orbit coupling a gap in r²SCAN+rVV10 is usually too narrow, so it needn't be nearer the real one than the gap without."], "caution": "Some of these results are doubtful; see the notes after them.", "structure": {"cell": {"a": 4.286, "b": 14.38, "c": 11.127}, "sites": [["Sr", "4c", 0, 0.245, 0.25], ["Lu", "4a", 0, 0, 0], ["Cu", "4c", 0, 0.5303, 0.25], ["Te", "4c", 0, 0.9222, 0.25], ["Te", "8f", 0, 0.3605, 0.5614]], "relaxed_in": "r²SCAN+rVV10", "starting_structure": "a calculated one from the Open Quantum Materials Database"}, "values": {"refractive_index_at_long_wavelengths": 2.86, "electronic_permittivity": 8.2, "refractive_index_at_589_nm": 3.25, "refractive_index_at_589_nm_by_polarisation": {"along a": 3.27, "along b": 3.24, "along c": 3.26}, "birefringence_at_long_wavelengths": 0.073, "birefringence_at_589_nm": 0.03, "abbe_number": null, "onset_of_direct_absorption_at_1_per_μm_eV": 1.99, "onset_above_band_gap_eV": 0.74, "onset_of_direct_absorption_at_10_per_μm_eV": 2.99, "direct_absorption_at_589_nm_per_μm": 1.6, "efficiency_of_an_ideal_solar_cell_0.5_μm_thick_by_direct_absorption_percent": 16.3}, "ground_state": {"method": "r²SCAN+rVV10", "program": "dft", "energy_above_hull_meV_per_atom": 0, "magnetic_order": "none"}, "notes_on_the_results": {"notes": ["Every transition is moved up by 0.41 eV, which makes the least direct gap 1.52 eV, as in HSE06. The band gap in HSE06 is 1.25 eV, and without phonons nothing is absorbed between the two.", "The transition across r²SCAN+rVV10's least direct gap, at the zone-boundary point k = (0, 1, 0), is weak: its Kane energy 2|p|²/m is 0.04 eV, as a mean over polarisations (0.04 along a, 0.00 along b and 0.09 along c). That is summed over the 2 transitions within about 0.03 eV of the lowest. The first transition at that point whose mean Kane energy is 1 eV or more lies 1.65 eV higher.", "Direct absorption that is under 1 per μm, but can still matter in a thick piece, begins at the least direct gap of 1.52 eV.", "Some polarisation reaches 1 per μm at 1.65 eV, and at 2.52 eV all of them do, a spread of 0.87 eV. By axis, it is first reached at 1.65 eV along a, 1.99 eV along b and 2.52 eV along c. In between, the strongest absorption falls back to 1.9 per μm, at 1.94 eV.", "Up to 9 eV, the mean ε₂, smoothed by 0.1 eV, has a peak of 13 at 4.1 eV.", "Light of 589 nm lies above the direct gap, so the index there is the real part of a complex one, which we haven't tested and which can change fast with the wavelength. The mean index rises by 0.3104 from 656 to 486 nm, for an Abbe number of 7.3, which doesn't count, since the crystal absorbs at or near those wavelengths.", "Sunlight (AM1.5G) offers 37.8 mA/cm² above the band gap of 1.25 eV, of which a film 500 nm thick on a mirror, with no reflection at its front, absorbs 19.0 by direct transitions. With only the radiative loss of a perfect absorber with that gap, a film's efficiency would be 16.3%.", "Spin–orbit coupling, which is left out, narrows the least direct gap by 0.21 eV, and may move the onsets by as much. The absorption at 589 nm could then be much stronger."]}, "run_times": {"this_property": ["HSE06 single point with band energies (12 atoms, 81 k-points, bands at 3 k-points): 83 s on 16 vCPUs (Intel Xeon).", "HSE06 single point (12 atoms, 81 k-points): 27 s on 16 vCPUs (AMD EPYC).", "r²SCAN+rVV10 single point with independent-particle optics (12 atoms, 96 k-points, 183 bands, k·p interpolation between the k-points): 3.5 min on 4 vCPUs (Intel Xeon).", "r²SCAN+rVV10 single point with independent-particle optics (12 atoms, 96 k-points, 1 k-point for the optics, 40 empty bands): 93 s on 4 vCPUs (Intel Xeon).", "Together these used 50 vCPU-minutes."]}}